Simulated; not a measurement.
{"material": "amorphous B₄₄N₄₁H₈C₇ at 2.928 g/cm³", "nominal_atomic_percent": {"B": 44.0, "C": 7.0, "H": 8.0, "N": 41.0}, "how_its_cells_were_made": "Learned potentials (NEPs) cooled 6 melts of about 106 atoms (starting temperature 4000 K) at 35 to 560 K/ps, at the stated density. Of several coolings of each, the amorphous one of lowest energy was annealed by the learned potential PET-MAD. The amorphous ones were 6 from NEP89. VASP, in r²SCAN+rVV10 without spin, then relaxed each glass's atoms at 0 K. Springs hindered gas molecules from forming while it was hot. The density is an input. So fast a quench leaves far more dangling bonds than a real film has, and the composition may really crystallise or unmix.", "cell": "Number 2 of 6. One cell's values scatter about the glass's.", "atoms_in_the_cell": {"B": 47, "C": 8, "H": 8, "N": 43}, "structure": {"method": "A learned potential's quench, last relaxed in r²SCAN+rVV10 by our DFT code.", "cubic_cell_side_angstrom": 8.831, "positions_angstrom": {"B": [[7.11, 5.73, 5.12], [3.15, 6.81, 1.24], [7.58, 3.72, 8.29], [7.75, 1.51, 8.49], [8.33, 2.76, 5.74], [2.82, 5.13, 5.97], [1.79, 7.3, 7.72], [3.32, 2.71, 8.6], [2.28, 4.93, 8.56], [4.44, 8.61, 0.62], [8.67, 5.0, 1.47], [6.55, 2.41, 2.08], [0.21, 5.48, 8.01], [4.14, 2.81, 5.88], [6.53, 2.69, 4.35], [8.12, 7.99, 8.54], [0.92, 2.84, 0.77], [8.73, 3.03, 3.22], [5.84, 5.99, 3.02], [4.24, 4.72, 1.23], [1.55, 1.12, 2.74], [6.07, 7.66, 7.09], [0.76, 7.38, 1.42], [2.06, 5.87, 4.59], [0.28, 7.35, 4.79], [7.32, 7.83, 2.34], [6.84, 0.92, 6.25], [4.65, 6.85, 5.32], [4.25, 6.3, 7.89], [5.21, 3.8, 8.54], [4.13, 8.07, 3.03], [5.79, 6.72, 0.56], [1.86, 8.51, 5.16], [1.94, 0.51, 0.38], [8.21, 0.7, 4.23], [0.63, 0.55, 6.72], [3.04, 3.49, 3.87], [5.25, 1.72, 7.79], [4.05, 1.48, 2.54], [0.6, 4.99, 5.4], [8.56, 0.98, 1.73], [1.57, 2.91, 5.38], [3.24, 0.53, 7.06], [1.68, 4.98, 2.15], [0.89, 3.14, 7.52], [3.59, 5.7, 3.43], [6.3, 7.96, 4.54]], "C": [[2.75, 1.82, 3.55], [2.77, 1.0, 4.79], [4.59, 3.56, 3.42], [4.3, 0.63, 8.22], [4.96, 2.64, 2.25], [4.36, 3.18, 0.93], [7.74, 3.88, 6.74], [6.74, 4.84, 6.26]], "H": [[7.23, 5.74, 0.09], [1.13, 5.39, 8.81], [8.69, 7.04, 6.81], [6.47, 3.39, 8.78], [4.56, 0.24, 4.85], [5.75, 4.42, 6.22], [1.71, 8.76, 2.78], [6.66, 5.62, 7.03]], "N": [[2.03, 3.47, 8.48], [0.32, 4.53, 6.87], [0.29, 8.81, 5.28], [0.61, 6.07, 1.97], [6.38, 6.75, 1.96], [0.85, 2.1, 6.4], [4.27, 0.22, 1.97], [7.31, 1.56, 1.18], [8.46, 6.09, 5.0], [1.21, 1.42, 1.23], [5.21, 3.06, 4.67], [7.4, 1.74, 5.13], [7.95, 5.02, 0.17], [6.6, 1.55, 7.51], [4.9, 6.95, 6.75], [8.41, 8.23, 1.4], [6.68, 7.51, 8.4], [7.23, 3.17, 3.16], [3.5, 1.38, 5.84], [2.79, 5.32, 1.07], [2.95, 1.26, 8.42], [7.28, 8.49, 3.59], [0.41, 3.55, 4.67], [6.05, 6.42, 4.43], [4.74, 8.2, 4.39], [8.68, 2.77, 8.54], [6.6, 8.41, 5.98], [2.78, 5.81, 7.43], [2.35, 4.84, 3.42], [0.6, 3.79, 1.93], [4.5, 2.99, 7.41], [1.93, 7.79, 0.52], [0.13, 1.47, 3.16], [0.28, 6.92, 7.73], [3.43, 6.96, 2.68], [3.63, 5.88, 4.97], [5.1, 5.26, 8.8], [1.61, 7.23, 4.45], [2.88, 3.63, 5.52], [2.09, 8.44, 6.76], [8.66, 0.4, 7.97], [4.32, 7.2, 0.39], [4.78, 4.97, 2.78]]}}, "density": {"method": "It's an input.", "g_per_cm3": 2.93}, "pressure": {"method": "The static pressure at that density, in r²SCAN+rVV10 by our DFT code.", "known_error": "It was within 1.5 GPa of VASP's in 19 films. It depends on the quench, and isn't a prediction of a deposited film's stress.", "caution": "Some of these results are doubtful; see the notes after them.", "gpa": 10.2, "notes_on_the_results": {"caution": ["At this density the quenched network is strongly compressed, so the values below aren't those of a film that is free of stress."]}}, "thermal_conductivity": {"method": "Calculated by the harmonic theory of Allen and Feldman, in r²SCAN+rVV10 without spin, by our plane-wave PAW DFT code. That relaxed the cell's atoms again at its volume, to 0.003 eV/Å, and found its force constants by perturbation theory, at 500 eV and the k-point (¼, ¼, ¼). They were interpolated to 4×4×4 wavevectors, with the long-ranged forces of the Born charges. A mode's diffusivity sums its couplings to the others by the heat flux, and we gave that sum's delta function a Gaussian's standard deviation of 2.5 meV, which is four spacings of the lower half of the modes. The modes have Bose–Einstein statistics, and the structure is frozen at every temperature. Anharmonicity, the long free paths of sound waves, any electrons' heat and a film's interfaces are left out.", "known_error": "It failed its check, and can read far too low. For 17 films of silicon nitride, silicon and carbon at room temperature, it gave a median 0.7 of the measured value, and 0.4 to 1.0 for eight in ten. It told them apart no better than one constant does. Hydrogenated silicon came out at a third of the measured value, and a bulk diamond-like carbon at under a tenth. Three carbon films read 0.8 to 1.5 at room temperature, and 0.4 to 0.9 at 100 K.", "cautions": ["Some of these results are doubtful; see the notes after them."], "at_300_k_w_per_m_k": 1.93, "along_x_y_and_z_at_300_k_w_per_m_k": [1.66, 1.93, 2.19], "by_temperature_w_per_m_k": {"100 K": 0.455, "150 K": 0.852, "200 K": 1.25, "250 K": 1.62, "300 K": 1.93, "400 K": 2.4, "500 K": 2.71, "600 K": 2.92}, "notes_on_the_results": {"cautions": ["In this cell, halving or doubling the Gaussian changes the value at 300 K by 12%.", "In this cell, halving or doubling the Gaussian changes the value at 100 K by 38%."]}}, "dielectric_response": {"method": "Perturbation theory in r²SCAN+rVV10 by our DFT code, on a shifted 2×2×2 mesh, with the ions' part from the harmonic modes at Γ. One soft mode can dominate that part in a cell.", "known_error": "These weren't checked against measurements, and defect levels in a quenched cell's gap can inflate them. In 16 cells the electronic constant was a median 7% above that of a method in VASP, and the static one 11%.", "electronic_dielectric_constant": 5.01, "static_dielectric_constant": 8.21, "mean_born_charges_e": {"B": 2.03, "C": -0.61, "H": 0.03, "N": -2.11}}, "run_times": ["r²SCAN+rVV10 relaxation, perturbation theory with a field and Allen–Feldman sums in our DFT code (106 atoms): 273 s on 16 vCPUs (AMD EPYC)."]}